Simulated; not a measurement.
{"formula": "CaVP2O7", "space_group": "P-1", "property": "orbital make-up of the electronic states", "method": {"name": "r²SCAN+U (U = 1 eV on V), with Löwdin's projections of the states", "program": "our DFT code", "known_error": "In our tests on eleven compounds of Cr to Ni, VASP's U, which acts on other orbitals than our DFT code's, gave the d states 1 to 9 points more of the valence edge, in one made the lowest empty state another band's, and moved the d states' centre up by up to 0.4 eV and the anion's p down by up to 0.6 in the five where those were compared, while another choice of orbitals often changes a share by 10 to 60% of itself."}, "notes": ["Our DFT code projects the states on free atoms' orbitals, made orthogonal by Löwdin's method, and our own script averages over energy, so counts and shares are approximate.", "A shell's centre is the mean energy of the middle 80% of its filled states, over all its element's atoms, and its marks are the means around their 10% and 90% points. Its count includes its share of the bonds, so a formally empty shell has one too.", "What a shell has below the lowest energy that is counted, as in the 2s bands of N, O and F, is left out, so its count can be short.", "Energies are from the valence-band top, and states are counted down to −12 eV. A shell may have gaps between its marks, so its centre is a mean and needn't be a level. Weight in a distant band can pull a mark far out, and the centre too.", "The U lowers the filled states of the shell that it acts on and raises the empty ones, so these figures depend on its size.", "The shares of the highest filled and the lowest empty state are means over any states that are degenerate with them. Those within 0.3 eV can differ, since a flatter band nearby can outweigh that state.", "The empty d shell of Ca is projected on for the shares, and not for the counts.", "The d shell of Ca is wide enough to take in part of the neighbours' states, so its weight in the filled states can be too high.", "The remaining notes are on the crystal's structure and ground state.", "In our tests on oxides, the gap in r²SCAN with a U missed measured ones by 0.5 eV on average, and was about as often too wide as too narrow.", "r²SCAN+U can choose the wrong magnetic order, or give one to a crystal that really has none."], "caution": "Some of these results are doubtful; see the notes after them.", "structure": {"cell": {"a": 6.606, "b": 6.59, "c": 6.493, "alpha": 82.97, "beta": 87.29, "gamma": 66.02}, "sites": [["Ca", "2i", 0.1896, 0.2636, 0.3715], ["V", "2i", 0.2224, 0.8988, 0.8509], ["P", "2i", 0.2585, 0.7646, 0.3572], ["P", "2i", 0.3215, 0.3631, 0.8725], ["O", "2i", 0.1388, 0.9457, 0.178], ["O", "2i", 0.1403, 0.6182, 0.4351], ["O", "2i", 0.1468, 0.6003, 0.8733], ["O", "2i", 0.2571, 0.2079, 0.7636], ["O", "2i", 0.3051, 0.8839, 0.5248], ["O", "2i", 0.4239, 0.2578, 0.086], ["O", "2i", 0.4844, 0.6002, 0.2684]], "relaxed_in": "r²SCAN+U (U = 1 eV on V)", "starting_structure": "a calculated one from the Materials Project"}, "values": {"filled_shells": {"V 3d": {"electrons_per_atom": 3.4, "centre_eV": -0.67, "lower_mark_eV": -5.7, "upper_mark_eV": 0.0}, "P 3p": {"electrons_per_atom": 1.0, "centre_eV": -7.73, "lower_mark_eV": -9.1, "upper_mark_eV": -5.3}, "O 2p": {"electrons_per_atom": 4.9, "centre_eV": -5.58, "lower_mark_eV": -8.6, "upper_mark_eV": -3.5}}, "shares_within_0.3_eV_of_the_valence_band_top_percent": {"V 3d": 91, "O 2p": 7, "the rest": 1}, "shares_within_0.3_eV_of_the_conduction_band_bottom_percent": {"V 3d": 17, "Ca 3d": 7, "O 2p": 4, "P 3p": 2, "the rest": 70}, "shares_of_the_highest_filled_state_percent": {"V 3d": 89, "O 2p": 10, "the rest": 1}, "shares_of_the_lowest_empty_state_percent": {"Ca 3d": 5, "V 3d": 4, "O 2p": 2, "P 3p": 1, "the rest": 89}}, "ground_state": {"method": "r²SCAN+U", "program": "our DFT code", "energy_above_hull_meV_per_atom": 0, "magnetic_order": "antiferromagnetic"}, "notes_on_the_results": {"notes": ["The rest of the states lies in shells that aren't named, such as most elements' outer s, or in no orbital, as between the atoms. At the conduction-band bottom it is so large that the named shells are a poor description. Most metals' empty p shells aren't projected on, so their neighbours' counts and shares take in part of that weight.", "The remaining notes are on the crystal's structure and ground state.", "The crystal's relaxation moved far from the starting structure."]}, "run_times": {"this_property": ["Our DFT code, r²SCAN+U single point with density of states, 2 runs (44 atoms, 48 k-points, 405-point k-mesh for the density of states, spin-polarised): 3.8 to 3.9 min each on 16 vCPUs (AMD EPYC).", "Of these, the runs added for the analysis of the shells (methods run: r²SCAN+U) used 61 vCPU-minutes.", "Of these, the runs added for the analysis of the band edges (methods run: r²SCAN+U) used 62 vCPU-minutes.", "A calculation may also rest on runs that weren't added for it."]}}